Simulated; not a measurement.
{"formula": "Cu6NbVTe8", "space_group": "P-42m", "property": "point defect", "of": {"defect": "Co on Nb's site"}, "method": {"name": "HSE06 supercell at one k-point, with the atoms held where r²SCAN+rVV10 left them after a search in PBEsol, and corrected for its size", "program": "VASP 6.6.1, with our DFT code for the band gap and the permittivities, and pydefect 0.10.1 for the correction", "known_error": "Twelve levels of V to Ni in five semiconductors, none an oxide or halide, lay 0.2 eV too near the valence band on average and up to 0.75."}, "notes": ["Charges from +2 to −4 were calculated, in a supercell of 64 atoms whose images lie 11.8 Å apart. There, at one mean-value k-point, away from Γ, VASP relaxed 35 defect structures with PBEsol, and then, with r²SCAN+rVV10, the best at each charge that the defect held. A relaxation stops, often at its first step in the second functional, once it is predicted to gain under 4 meV more in the first or 8 meV in the second, and that gain is counted. One that runs out of steps may have up to 50 meV left. The size correction (after Kumagai and Oba) uses a static permittivity of 10.5 to 10.6 by axis.", "Only the nearest neighbours are listed, so longer bonds may be left out.", "The remaining notes are on the crystal's structure and ground state.", "r²SCAN+rVV10 puts Cu's and Ag's filled d levels too high, so such a compound's gap is typically 0.6 to 1.1 eV too narrow, and can close."], "caution": "Some of these results are doubtful; see the notes after them.", "structure": {"cell": {"a": 5.877, "c": 11.739}, "sites": [["Cu", "2e", 0.5, 0, 0], ["Cu", "2f", 0.5, 0, 0.5], ["Cu", "2g", 0, 0, 0.2506], ["Nb", "1a", 0, 0, 0], ["V", "1c", 0, 0, 0.5], ["Te", "4n", 0.252, 0.252, 0.3745], ["Te", "4n", 0.2606, 0.2606, 0.8691]], "relaxed_in": "r²SCAN+rVV10", "starting_structure": "a guess, made by putting other elements into another crystal's structure, and relaxing or resizing it with learned potentials"}, "values": {"host_band_gap_eV": 1.35, "stable_charges": null, "transition_levels": [{"charges": "0/-1", "above_valence_band_eV": null, "below_conduction_band_eV": null}, {"charges": "-1/-2", "above_valence_band_eV": null, "below_conduction_band_eV": null}]}, "ground_state": {"method": "r²SCAN+rVV10", "program": "our DFT code", "energy_above_hull_meV_per_atom": 0, "magnetic_order": "none"}, "notes_on_the_results": {"notes": ["VASP then ran HSE06 on six of the defect's structures and on the perfect cell, with the atoms held. Those are the states that were stable in r²SCAN or might become so, with any other spin that lay lowest in PBEsol but that neither of the two could hold, and the hybrid hasn't tested any other charge. The valence-band top is the perfect cell's highest level, moved by r²SCAN's step from its k-point to the true top, and the gap of 1.4 eV is HSE06's by our DFT code. These values leave out spin–orbit coupling, which narrows the ground state's gap by 0.08 eV.", "A charge of −3 isn't counted, since its last carriers may belong to the host, and stay near the defect only in so small a cell. But it may be a real state of the defect.", "As the Fermi level rises through the gap, the defect's charge seems to go from 0 to −1, then −2, then −3. (0/−1) isn't settled, and came out 0.28 eV above the valence-band top and 1.07 eV below the conduction-band bottom. (−1/−2) isn't settled, and came out 1.04 eV above the valence-band top and 0.31 eV below the conduction-band bottom. (−2/−3) isn't settled, and came out 1.19 eV above the valence-band top and 0.16 eV below the conduction-band bottom. No positive state was found to be stable in the gap (though the crossing (+1/0) lies only 0.29 eV inside the valence band).", "Counting from the valence-band top, the study from r²SCAN+rVV10's energies, in the same gap, has (+1/0) at 0.10 eV; (0/−1) at 0.56 eV; (−1/−2) at 1.27 eV. Not all of that study's levels are settled.", "At a charge of −2, with four unpaired electrons and 63% of the atoms' spin on one Co and two V, it has 4 Te at 2.60 to 2.66 Å and 6 Cu at 2.81 to 3.09 Å, where Nb had 4 Te at 2.66 Å and 6 Cu at 2.94 Å. At a charge of −3, with three unpaired electrons and 59% of the atoms' spin on one Co and two V, it has 4 Te at 2.66 Å and 6 Cu at 2.85 to 2.97 Å, where Nb had 4 Te at 2.66 Å and 6 Cu at 2.94 Å. At a charge of −1, with five unpaired electrons and 47% of the atoms' spin on one Co and one V, it has 4 Te at 2.61 Å and 6 Cu at 2.87 to 2.90 Å, where Nb had 4 Te at 2.66 Å and 6 Cu at 2.94 Å. At a charge of 0, with four unpaired electrons and 37% of the atoms' spin on one Co, it has 4 Te at 2.57 Å and 6 Cu at 2.85 to 3.03 Å, where Nb had 4 Te at 2.66 Å and 6 Cu at 2.94 Å.", "Where Co has a partly filled d or f shell, its levels are less sure, since its structures and spins come from semilocal functionals, and a hybrid too can misplace such a shell. At a charge of −2 and −3 the host's own atoms have taken moments in the hybrid, which the runs without spin lack. That can make it far too stable, so these levels and energies can't be trusted. That near the conduction-band bottom, and at so high a charge, (−2/−3) may not lie in the gap at all, given the error of the correction for the cell's size."]}, "run_times": {"this_property": ["Our DFT code, r²SCAN single point, 2 runs (16 atoms): 22 s (32 k-points) and 39 s (100 k-points) on 4 vCPUs (AMD EPYC).", "Our DFT code, r²SCAN single point with band energies (16 atoms, 64 k-points, bands at 59 k-points): 23 s on 16 vCPUs (AMD EPYC).", "Our DFT code, r²SCAN single point with band energies, 2 runs (16 atoms): 32 s (64 k-points, bands at 13 k-points) and 33 s (75 k-points, bands at 4 k-points) on 4 vCPUs (AMD EPYC).", "Our DFT code, HSE06 single point with band energies (16 atoms, 75 k-points, bands at 5 k-points): 3.9 min on 32 vCPUs (AMD EPYC).", "Our DFT code, r²SCAN DFPT Γ-point phonons, permittivity and Born charges with their ground state (16 atoms, 64 k-points, further k-points of its own for the field's response): 2.1 min on 16 vCPUs (AMD EPYC).", "pydefect, finite-size charge corrections, 42 runs: 2 to 4 s each on 4 vCPUs, summing to 1.7 min.", "Its runs, timed or not, include those on the perfect crystal, and the semilocal search for the defect's structures."]}}